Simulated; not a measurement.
{"material": "amorphous SiO₂/largely crystalline HfO₂ with an oxide layer of Sn, at 10.9×10¹⁴ cations/cm²", "family": "thinner and thicker dipole layers between amorphous silica and largely crystalline hafnia", "design": {"dopant": "Sn", "codopant": null, "share": 50, "cations": 12}, "added_cations_1e14_per_cm2": {"Sn": 10.88}, "method": "Learned potentials made this structure. NEP89 quenched the two films, and PET-MAD relaxed them, and then, with every mass set to 25 u, melted the middle of the stack at 5000 K, held it at 3200 K for 4.5 ps, cooled it to 1400 K in 9 ps and then to 100 K, and relaxed it. r²SCAN at 500 eV (PAW, Γ point, dipole correction) then relaxed it for up to 12 steps, towards 0.12 eV/Å. Atoms tagged 0 stayed where the potentials put them, and those tagged 2 moved as one body. The undoped stacks' and crystalline oxides' values were calculated beforehand in the DFT code, with the same PAW files. A threshold shift is the vacuum step of a blank, which is the same stack with a layer of HfO₂, less this stack's. The blank's layer has as many cations as this one. What HSE06 adds to the blank is taken from a blank with eight. No cell was tested for whether bonds still join the silica to the hafnia.", "check_against_measurements": "At this dose the method failed its check. With La, Al and Y, mean shifts from the blank were 0.37 V off, where predicting no shift gives 0.29, though the three came out in the measured order. From the stack with no layer, which wasn't the check's zero, they were 0.20 V off. The measured values were interpolated or scaled from other doses, and the other elements and quantities are unchecked at this one. No measured shift was compared for Sn.", "limits": "There is no silicon channel, gate metal or fixed charge, and the layer was put at the interface by hand. The potentials have no explicit long-range electrostatics. PET-MAD's energies favour large dipoles more than r²SCAN's do, so it probably exaggerates differences between layers. The slab's free faces can set its gap. The melt's height is fixed by an assumed volume for each oxide, which the added thickness mostly repeats.", "note": "This is one small glass. Its step scatters from glass to glass by 0.6 to 1.2 V, depending on the layer, so only the mean of many is a prediction. A state's shares are as the DFT code divides it among the atoms, and another division would give other shares.", "zero_of_the_shifts": "The blank only adds HfO₂ to HfO₂, which should shift nothing, yet its vacuum step lies 0.41 ± 0.05 V from that of the stack with no layer, for an unknown cause. So the zero of these shifts is unsure by about that much, and those from the blank were mostly more negative than the measured ones.", "threshold_shift_of_all_cells_V": {"mean": 0.073, "standard_error": 0.07, "cells": 122, "mean_from_the_stack_with_no_layer": 0.473}, "r2SCAN": {"vacuum_step_hafnia_less_silica_eV": -1.425, "slab_gap_eV": 2.261, "highest_filled_state_shares": {"Si": 0.0, "O": 0.95, "Hf": 0.05, "Sn": 0.0}, "lowest_empty_state_shares": {"Si": 0.02, "O": 0.6, "Hf": 0.01, "Sn": 0.37}, "threshold_shift_V": -0.72, "largest_force_left_eV_per_angstrom": 0.341, "dopants": {"Sn": {"effective_coordination_number": 4.67, "oxygen_bond_angstrom": 2.008, "share_of_its_oxygens_on_Si": 0.29, "share_of_its_oxygens_on_Hf": 0.37}}, "Si_O_Si_bridges": 43, "oxygens_on_one_Si": 10, "O_O_bonds": 0}, "structure_from_the_learned_potentials": {"cell_angstrom": [10.5, 10.5, 31.0], "elements": "Si O O Si O O Si O O O O O O O O O O O Si Si O Si O O O O Si Si O O Si O O Si Si O Si O Si Si O O O O Si Si O O O O O O O Si Si O O O Si Si Si O O Si O O O Si O O O Si O Hf Hf O Hf O O O Hf O O Hf O O O O O O Hf Hf Hf O O O O Hf O Hf Hf O O Hf Hf O O Hf O Hf Hf O Hf O Hf O Hf O O O O O Hf O O Hf O O O Hf O O O O O O O O O O O Hf O Hf Sn O Sn O O O O O O O Sn O O Sn Sn O O O O O Sn Sn O Sn Sn O Sn O Sn Sn O O O O O O", "tags": "110110010111001001101111011001000100010100000111100100100011011010001010111222122112212221121211222211121221122221121111221122121121211221221112111111111111111111111111111111111111", "positions_angstrom": [[5.203, 9.341, 11.086], [3.494, 6.697, 9.903], [6.627, 9.704, 5.535], [9.355, 1.271, 10.849], [7.079, 6.878, 9.993], [6.718, 4.893, 7.729], [4.509, 2.993, 8.442], [5.889, 2.903, 9.257], [7.6, 8.615, 7.826], [10.315, 0.637, 12.024], [4.569, 8.041, 11.814], [6.548, 9.29, 10.178], [5.556, 5.339, 5.391], [1.045, 4.351, 6.052], [4.081, 9.912, 10.061], [8.348, 3.036, 8.392], [1.243, 9.675, 5.666], [7.508, 4.478, 10.409], [1.528, 4.856, 12.342], [0.204, 8.68, 6.442], [2.744, 6.002, 12.312], [6.931, 0.799, 12.587], [6.221, 2.19, 13.035], [9.355, 5.503, 15.805], [4.457, 6.346, 7.511], [7.824, 1.171, 11.301], [4.006, 6.552, 11.435], [7.862, 9.688, 6.611], [9.864, 2.401, 6.355], [1.429, 4.315, 10.789], [4.021, 10.445, 8.551], [7.293, 3.114, 5.943], [2.915, 6.08, 5.418], [0.913, 2.977, 10.035], [3.371, 5.82, 8.574], [4.822, 3.277, 6.862], [7.117, 3.914, 8.972], [9.643, 0.408, 9.49], [1.555, 5.878, 6.308], [6.941, 5.776, 11.192], [3.652, 4.265, 8.991], [3.831, 10.454, 5.431], [1.917, 5.953, 7.889], [3.85, 1.557, 8.641], [6.113, 4.17, 6.39], [1.33, 0.319, 11.449], [5.344, 5.613, 11.54], [0.107, 5.351, 12.939], [5.651, 10.343, 12.276], [1.891, 1.73, 6.284], [5.171, 9.845, 7.57], [1.73, 1.636, 10.549], [8.015, 0.734, 7.1], [0.844, 2.901, 6.788], [5.753, 4.918, 15.692], [9.223, 9.119, 5.933], [2.683, 10.059, 7.716], [0.941, 3.118, 8.402], [10.321, 9.414, 9.498], [7.594, 8.304, 9.443], [2.395, 0.167, 6.229], [2.081, 3.59, 13.227], [5.26, 6.424, 15.504], [8.362, 2.306, 6.921], [1.107, 9.507, 10.487], [4.749, 7.971, 5.512], [0.517, 7.113, 6.05], [4.431, 6.442, 5.897], [9.122, 8.441, 9.994], [0.293, 8.938, 8.049], [9.882, 2.769, 10.575], [5.069, 9.499, 5.97], [1.97, 5.268, 15.892], [6.608, 2.197, 21.461], [9.205, 0.385, 20.437], [3.729, 9.141, 23.789], [4.847, 7.393, 24.078], [6.212, 0.39, 25.55], [2.403, 7.333, 21.735], [3.728, 5.646, 23.79], [4.844, 0.392, 24.075], [2.647, 9.01, 19.88], [6.039, 0.714, 18.713], [7.51, 9.135, 25.179], [3.729, 2.144, 23.788], [10.34, 7.396, 21.961], [8.98, 5.639, 23.79], [6.256, 2.136, 23.592], [8.654, 0.386, 25.601], [8.207, 2.102, 20.076], [9.052, 7.414, 20.127], [2.262, 9.14, 25.183], [1.177, 5.653, 21.511], [3.405, 3.894, 25.602], [5.094, 5.725, 20.063], [2.922, 0.628, 18.106], [8.654, 3.884, 25.6], [4.844, 3.894, 24.076], [8.659, 7.388, 25.607], [7.507, 2.135, 25.176], [3.812, 0.161, 19.887], [7.881, 5.603, 19.855], [9.192, 8.268, 15.055], [2.259, 2.142, 25.178], [3.839, 7.376, 20.228], [0.963, 3.892, 25.552], [8.981, 9.135, 23.789], [1.285, 9.063, 21.464], [1.158, 2.508, 16.328], [10.098, 7.387, 24.081], [10.094, 3.887, 24.077], [1.01, 9.13, 23.599], [7.51, 5.636, 25.179], [10.436, 0.448, 21.989], [6.429, 9.222, 21.463], [3.411, 7.394, 25.609], [1.467, 2.1, 21.542], [0.422, 4.084, 18.221], [2.499, 5.699, 19.858], [5.152, 0.457, 21.682], [6.258, 9.134, 23.595], [6.217, 7.388, 25.552], [3.914, 4.038, 20.234], [3.062, 2.144, 20.151], [6.213, 3.89, 25.55], [2.259, 5.642, 25.182], [2.421, 3.966, 21.694], [1.006, 2.136, 23.594], [5.137, 3.858, 21.972], [9.107, 4.021, 20.066], [6.257, 5.637, 23.594], [5.202, 8.956, 19.775], [1.007, 5.636, 23.596], [10.39, 3.786, 21.766], [7.707, 0.378, 21.844], [3.405, 0.393, 25.6], [8.979, 2.135, 23.786], [7.826, 9.399, 19.858], [0.968, 7.387, 25.557], [0.964, 0.392, 25.551], [7.706, 3.936, 21.687], [6.547, 5.644, 21.451], [5.097, 7.492, 21.939], [10.095, 0.386, 24.077], [9.066, 10.221, 15.181], [10.309, 5.78, 20.05], [9.834, 3.624, 16.534], [7.788, 0.162, 13.795], [0.408, 1.789, 19.75], [8.269, 7.741, 18.074], [0.45, 0.201, 15.145], [5.746, 9.094, 16.593], [5.684, 2.996, 19.733], [3.532, 7.014, 17.975], [9.574, 7.273, 16.668], [3.007, 8.746, 15.185], [0.659, 7.13, 17.76], [6.544, 2.581, 17.958], [1.823, 2.256, 18.287], [3.408, 1.585, 14.945], [3.106, 3.843, 18.188], [7.619, 7.466, 21.553], [6.984, 4.47, 14.761], [6.501, 1.631, 16.184], [2.271, 10.429, 14.588], [1.955, 5.596, 17.866], [2.352, 10.478, 12.637], [2.461, 3.537, 15.122], [7.003, 9.566, 17.995], [4.494, 3.948, 15.007], [5.373, 2.172, 14.748], [5.864, 4.337, 17.19], [8.828, 4.903, 13.846], [4.276, 7.862, 16.376], [7.839, 5.97, 12.511], [8.446, 3.332, 17.943], [8.575, 10.459, 17.078], [9.449, 3.148, 14.648], [10.318, 9.135, 20.053], [2.433, 0.279, 21.59]]}, "structure_after_r2SCAN": {"cell_angstrom": [10.5, 10.5, 31.0], "elements": "Si O O Si O O Si O O O O O O O O O O O Si Si O Si O O O O Si Si O O Si O O Si Si O Si O Si Si O O O O Si Si O O O O O O O Si Si O O O Si Si Si O O Si O O O Si O O O Si O Hf Hf O Hf O O O Hf O O Hf O O O O O O Hf Hf Hf O O O O Hf O Hf Hf O O Hf Hf O O Hf O Hf Hf O Hf O Hf O Hf O O O O O Hf O O Hf O O O Hf O O O O O O O O O O O Hf O Hf Sn O Sn O O O O O O O Sn O O Sn Sn O O O O O Sn Sn O Sn Sn O Sn O Sn Sn O O O O O O", "tags": "110110010111001001101111011001000100010100000111100100100011011010001010111222122112212221121211222211121221122221121111221122121121211221221112111111111111111111111111111111111111", "positions_angstrom": [[5.276, 9.465, 11.106], [3.528, 6.758, 9.864], [6.627, 9.704, 5.535], [9.346, 1.37, 10.771], [7.029, 6.931, 9.836], [6.718, 4.893, 7.729], [4.509, 2.993, 8.442], [5.886, 2.917, 9.27], [7.6, 8.615, 7.826], [10.288, 0.727, 11.968], [4.664, 8.136, 11.803], [6.62, 9.373, 10.211], [5.556, 5.339, 5.391], [1.045, 4.351, 6.052], [4.13, 9.961, 10.072], [8.348, 3.036, 8.392], [1.243, 9.675, 5.666], [7.518, 4.544, 10.389], [1.526, 5.11, 12.187], [0.204, 8.68, 6.442], [2.806, 6.158, 12.258], [6.86, 1.146, 12.447], [6.012, 2.529, 12.631], [9.344, 6.265, 15.505], [4.457, 6.346, 7.511], [7.795, 1.308, 11.148], [4.074, 6.676, 11.382], [7.862, 9.688, 6.611], [9.864, 2.401, 6.355], [1.423, 4.482, 10.678], [4.021, 10.445, 8.551], [7.293, 3.114, 5.943], [2.915, 6.08, 5.418], [0.911, 3.092, 10.018], [3.371, 5.82, 8.574], [4.822, 3.277, 6.862], [7.117, 3.914, 8.972], [9.672, 0.479, 9.439], [1.555, 5.878, 6.308], [6.946, 5.893, 11.074], [3.652, 4.265, 8.991], [3.831, 10.454, 5.431], [1.917, 5.953, 7.889], [3.85, 1.557, 8.641], [6.113, 4.17, 6.39], [1.326, 0.44, 11.403], [5.374, 5.69, 11.493], [0.147, 5.792, 12.675], [5.722, 10.491, 12.287], [1.891, 1.73, 6.284], [5.171, 9.845, 7.57], [1.728, 1.774, 10.546], [8.015, 0.734, 7.1], [0.844, 2.901, 6.788], [5.857, 5.618, 15.42], [9.223, 9.119, 5.933], [2.683, 10.059, 7.716], [0.941, 3.118, 8.402], [10.333, 9.474, 9.482], [7.612, 8.371, 9.432], [2.395, 0.167, 6.229], [1.927, 3.863, 13.156], [5.562, 7.149, 15.107], [8.362, 2.306, 6.921], [1.125, 9.612, 10.46], [4.749, 7.971, 5.512], [0.517, 7.113, 6.05], [4.431, 6.442, 5.897], [9.133, 8.509, 10.0], [0.293, 8.938, 8.049], [9.887, 2.877, 10.565], [5.069, 9.499, 5.97], [1.702, 5.677, 15.687], [7.036, 3.125, 21.176], [9.625, 1.311, 20.152], [4.135, 10.092, 23.489], [5.252, 8.344, 23.778], [6.617, 1.341, 25.25], [2.814, 8.245, 21.418], [4.133, 6.597, 23.49], [5.25, 1.343, 23.775], [3.11, 9.936, 19.582], [6.376, 1.582, 18.502], [7.916, 10.086, 24.879], [4.135, 3.095, 23.488], [10.753, 8.347, 21.664], [9.385, 6.59, 23.49], [6.661, 3.087, 23.292], [9.06, 1.337, 25.301], [8.638, 3.034, 19.812], [9.46, 8.362, 19.859], [2.667, 10.091, 24.883], [1.572, 6.577, 21.212], [3.811, 4.845, 25.302], [5.494, 6.633, 19.754], [3.416, 1.514, 17.814], [9.06, 4.835, 25.3], [5.25, 4.846, 23.776], [9.065, 8.339, 25.307], [7.912, 3.086, 24.876], [4.29, 1.072, 19.581], [8.281, 6.55, 19.567], [9.383, 9.141, 14.771], [2.664, 3.093, 24.878], [4.235, 8.268, 19.909], [1.368, 4.843, 25.252], [9.387, 10.086, 23.489], [1.719, 9.996, 21.168], [1.35, 3.097, 16.261], [10.504, 8.338, 23.781], [10.5, 4.838, 23.776], [1.416, 10.082, 23.298], [7.915, 6.587, 24.879], [10.856, 1.386, 21.703], [6.854, 10.14, 21.186], [3.816, 8.345, 25.309], [1.891, 3.004, 21.276], [0.666, 4.956, 18.096], [2.88, 6.593, 19.544], [5.571, 1.371, 21.375], [6.663, 10.085, 23.294], [6.623, 8.339, 25.252], [4.312, 4.951, 19.945], [3.481, 3.049, 19.859], [6.618, 4.841, 25.25], [2.664, 6.594, 24.882], [2.826, 4.886, 21.397], [1.411, 3.087, 23.294], [5.528, 4.81, 21.666], [9.501, 4.971, 19.749], [6.662, 6.588, 23.294], [5.679, 9.802, 19.408], [1.413, 6.587, 23.296], [10.793, 4.73, 21.439], [8.123, 1.307, 21.568], [3.811, 1.344, 25.3], [9.384, 3.086, 23.486], [8.258, 10.323, 19.596], [1.373, 8.338, 25.257], [1.369, 1.343, 25.251], [8.095, 4.877, 21.396], [6.944, 6.574, 21.154], [5.489, 8.441, 21.62], [10.501, 1.337, 23.776], [9.287, 11.1, 14.95], [10.721, 6.757, 19.744], [10.24, 4.515, 16.336], [7.767, 0.988, 13.775], [0.836, 2.611, 19.49], [8.639, 8.645, 17.819], [0.689, 0.984, 14.887], [6.236, 9.764, 16.3], [6.074, 3.899, 19.452], [3.844, 7.775, 17.608], [9.761, 8.055, 16.316], [3.326, 9.484, 15.044], [0.944, 7.924, 17.263], [6.879, 3.432, 17.666], [2.224, 3.045, 18.08], [3.655, 2.256, 14.685], [3.385, 4.702, 17.856], [8.028, 8.398, 21.283], [6.94, 4.876, 14.413], [6.524, 2.396, 16.003], [2.518, 11.106, 14.412], [2.202, 6.414, 17.586], [2.416, 10.667, 12.535], [2.612, 4.056, 14.95], [7.302, 10.414, 17.792], [4.541, 4.688, 14.841], [5.668, 3.011, 14.434], [6.124, 5.179, 16.924], [8.947, 5.392, 13.652], [4.708, 8.632, 16.083], [7.878, 6.324, 12.316], [8.743, 4.225, 17.652], [8.8, 11.402, 16.837], [9.585, 3.76, 14.606], [10.759, 10.069, 19.752], [2.865, 1.202, 21.31]]}, "run_times": ["melt and quench of 2 cells with the learned potential PET-MAD, 64 runs (180 atoms): 2,368 to 6,278 s each on 4 vCPUs (AMD EPYC, Intel Xeon).", "r²SCAN relaxation, 126 runs (180 atoms): 95 to 953 s each on 16 vCPUs (AMD EPYC, Intel Xeon).", "HSE06 single point, 4 runs (180 atoms): 495 to 912 s each on 16 vCPUs (AMD EPYC, Intel Xeon)."]}